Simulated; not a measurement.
{"formula": "NiP3O9", "space_group": "Pbcm", "property": "band gap", "method": {"name": "HSE06, without phonons or spin–orbit coupling", "program": "dft", "known_error": "In our tests on 44 magnetic insulators of 3d metals, HSE06 missed the measured gap, mostly an edge of absorption, by 0.7 eV on average, and was usually too wide."}, "notes": ["Whether the gap is direct is judged in the zone of the magnetic cell, which is twice as large as the crystal's primitive cell and folds its bands.", "The remaining notes are on the crystal's structure and ground state.", "r²SCAN+U can choose the wrong magnetic order, or give one to a crystal that really has none."], "structure": {"cell": {"a": 4.932, "b": 11.71, "c": 12.825}, "sites": [["Ni", "4a", 0, 0, 0], ["P", "4c", 0.2241, 0.25, 0], ["P", "8e", 0.5089, 0.5832, 0.1334], ["O", "4d", 0.3936, 0.1004, 0.25], ["O", "8e", 0.0662, 0.152, 0.5437], ["O", "8e", 0.2142, 0.5605, 0.1283], ["O", "8e", 0.3113, 0.5053, 0.5829], ["O", "8e", 0.4242, 0.2073, 0.0884]], "relaxed_in": "r²SCAN+U (U = 2.4 eV on Ni)", "starting_structure": "a calculated one from the Alexandria database"}, "values": {"band_gap_eV": 2.47, "gap_type": "direct", "least_direct_gap_eV": 2.47, "sizes_of_the_largest_moments_within_atomic_spheres_μB": {"Ni": 0.92}}, "ground_state": {"method": "r²SCAN+U", "program": "dft", "energy_above_hull_meV_per_atom": 56, "band_gap_eV": 0.91, "magnetic_order": "antiferromagnetic"}, "run_times": {"this_property": ["HSE06 single point with band energies (104 atoms, 4 k-points, bands at 2 k-points, spin-polarised): 2.2 min on 32 vCPUs (AMD EPYC)."]}}